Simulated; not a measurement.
{"formula": "AgPS", "space_group": "Pnma", "property": "Bader charges", "method": {"name": "r²SCAN, with Bader's analysis of the density", "program": "our DFT code", "known_error": "In our tests on over 100 crystals, our DFT code's and VASP's mean charges of an element differed by 0.01 e in the median, and by about 0.3 e at most, in perchlorates, where our DFT code's match a calculation with all the electrons."}, "notes": ["A Bader charge is not an oxidation state: in a salt it's usually smaller, and in an alloy it also counts how the atoms share the space.", "Our own script averages the atoms' charges, and gives any maximum of the density on a bond between two like atoms of a non-metal or metalloid to those atoms.", "The remaining notes are on the crystal's structure and ground state.", "r²SCAN puts Cu's and Ag's filled d levels too high, so such a compound's gap is typically 0.6 to 1.1 eV too narrow, and can close."], "structure": {"cell": {"a": 11.992, "b": 3.542, "c": 5.877}, "sites": [["Ag", "4c", 0.1468, 0.25, 0.0913], ["P", "4c", 0.0013, 0.25, 0.3738], ["S", "4c", 0.3428, 0.25, 0.2666]], "relaxed_in": "r²SCAN", "starting_structure": "a calculated one from the Alexandria database"}, "values": {"mean_charges_e": {"Ag": 0.38, "P": 0.37, "S": -0.75}, "mean_basin_volumes_Å3": {"Ag": 21.4, "P": 17.3, "S": 23.6}}, "ground_state": {"method": "r²SCAN", "program": "our DFT code", "energy_above_hull_meV_per_atom": 35, "magnetic_order": "none"}, "run_times": {"this_property": ["Our DFT code, r²SCAN single point with Bader charges (12 atoms, 160 k-points): 22 s on 4 vCPUs (AMD EPYC)."]}}